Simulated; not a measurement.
{"formula": "LiScTeSe", "space_group": "P3m1", "property": "spin–orbit splittings at the band edges", "method": {"name": "r²SCAN with spin–orbit coupling", "program": "dft", "known_error": "In our tests on 11 semiconductors with no atom heavier than tellurium, r²SCAN's split-off energies were typically 5% under the measured ones (in Carrier and Wei, arXiv:cond-mat/0403409), while its gaps are usually too narrow, and its spin splittings have had only one test against measurement (Sakano et al., arXiv:1205.3005)."}, "notes": ["The bands, and so the gap, were made self-consistent with spin–orbit coupling, with no atom moved.", "The remaining notes are on the crystal's structure and ground state.", "The gap in r²SCAN+rVV10 is typically 20 to 30% too narrow, by our tests.", "With spin–orbit coupling a gap in r²SCAN+rVV10 is usually too narrow, so it needn't be nearer the real one than the gap without."], "caution": "Some of these results are doubtful; see the notes after them.", "structure": {"cell": {"a": 4.064, "c": 7.052}, "sites": [["Li", "1a", 0, 0, 0], ["Sc", "1b", "1/3", "2/3", 0.4614], ["Te", "1c", "2/3", "1/3", 0.2041], ["Se", "1a", 0, 0, 0.648]], "relaxed_in": "r²SCAN+rVV10", "starting_structure": "a calculated one, made by putting other elements into a structure from the Materials Project or the Crystallography Open Database and relaxing it with the learned potential PET-OMat"}, "values": {"r²SCAN_gap_without_the_coupling_eV": 1.31, "r²SCAN_gap_with_the_coupling_eV": 1.05, "valence_top_at": "Γ", "conduction_bottom_at": "L", "valence_spin_splitting_meV": 0, "valence_spin_splitting_coefficient_α_eV_Å": "under 0.05", "conduction_spin_splitting_meV": 0, "conduction_spin_splitting_coefficient_α_eV_Å": "under 0.05"}, "ground_state": {"method": "r²SCAN+rVV10", "program": "dft", "energy_above_hull_meV_per_atom": 63, "magnetic_order": "none"}, "notes_on_the_results": {"notes": ["Without the coupling, the valence edge at Γ has three levels within 842 meV. With it, the second pair of levels there lies 396 meV lower than the first, and the third 1.26 eV lower. The closest fit to one threefold level has a split-off energy of 743 meV. That doesn't count as a value, since levels so far apart may be unrelated, and fit by chance.", "Without the coupling, the conduction edge isn't a threefold level that lies clear of the other bands, so it gets no split-off energy.", "Spins at the valence edge: the band's two branches lie within 1 meV of each other. Near Γ they have no splitting that is linear in k, or one with a coefficient under 0.05 eV Å.", "Spins at the conduction edge: the band's two branches lie within 1 meV of each other. Near L they have no splitting that is linear in k, or one with a coefficient under 0.05 eV Å. The fit gives about 0.020, which is too small to be resolved here."]}, "run_times": {"this_property": ["r²SCAN single point, 2 runs (4 atoms): 7 s (144 k-points) and 11 s (450 k-points) on 4 vCPUs (Intel Xeon).", "r²SCAN single point with band energies, 2 runs (4 atoms, 144 k-points): 7 s (bands at 11 k-points) and 11 s (bands at 83 k-points) on 4 vCPUs (Intel Xeon).", "r²SCAN+SOC single point with band energies (4 atoms, 144 k-points, with a search for the band edges over many further k-points): 12 s on 16 vCPUs (AMD EPYC).", "Together these used 5.6 vCPU-minutes."]}}